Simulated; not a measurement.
{"series": "H₂S splitting across Hf–O in amorphous films", "what_changes": "the film", "about": "These values are gathered from the members' own records, and the series may have further members that aren't given here. A pair of members is compared in the methods that have both. The methods disagree on it if two put it in opposite orders, each by more than any stated margin, and it's otherwise too close to tell if one is within that margin. Signs are counted likewise. A percentage is null where the mean size is within the margin. Agreement between methods doesn't show that they're right.", "quantities": [{"quantity": "the lowest top over the free gas, in eV", "methods_and_checks": ["Plane-wave PAW DFT in VASP 6.6.1, at Γ, in periodic amorphous cells with no surface, which a learned potential quenched or annealed and DFT relaxed. The learned potential PET-MAD searched the bonds, and r²SCAN+rVV10 repeated a few. The other methods are single points at its structures. A molecule H–Y splits across a bond M–X, to give M–Y and X–H. It reacts, with no second one to help it, and energies have no zero-point term. A top is a path's highest saddle, and its barrier counts from the lowest minimum found before it, inside the film. A lowest value is among the few bonds that DFT repeated, and a typical one is a mean over about three near the potential's median. Energies over the free gas include the strain of making room in a cell of fixed volume, which a surface would spare, and which can outweigh the bonds' own energies in a dense film or for a large molecule. At a metal, Y usually ends among several cations, of which M is only one and needn't be the nearest, so a film's different bonds can give much the same products. In a silicate X may have no second Si, so that the reaction there cuts no bridge between two Si. These reactions missed our thin check against measurements: the lowest energies of reaction were about 1.1 eV (530%) too low, the measured ones lay between our lowest and typical ones, and one of three orders was wrong. In small molecules all four functionals put such tops about 0.2 eV (15%) under CCSD(T)'s, so their agreement doesn't bound the error. A typical value is also unsure by about 0.2 eV (11 to 27%), from the choice of bonds. In films with a metal, a harder search moved values by up to 0.4 eV (about half their size), and a large molecule's typical ones by far more."], "members": [{"member": "amorphous HfO₂", "note": "Of the 5 bonds studied, the molecule falls apart with no barrier once it's put there at 2. The lowest start with no barrier lies about 3.9 eV over the free gas, in r²SCAN+rVV10. M and X stay bonded. The path's own end is only 0.09 eV under its top, so the way on to the products' lowest form may pass higher.", "r²SCAN+rVV10": 1.21, "r²SCAN": 1.69, "rev-vdW-DF2": 1.37, "PBE0-D3(BJ)": 1.03}, {"member": "amorphous HfSiO₄", "note": "M and X stay bonded. The path's own end is only 0.15 eV under its top, so the way on to the products' lowest form may pass higher.", "r²SCAN+rVV10": -0.35, "r²SCAN": 0.06, "rev-vdW-DF2": -0.13, "PBE0-D3(BJ)": -0.37}], "agreement": {"margin": 0.1, "all methods": {"on_each_member's_sign": {"agree": 1, "disagree": 0, "too_close_to_tell": 1}, "on_each_pair's_order": {"agree": 1, "disagree": 0}}, "r²SCAN against r²SCAN+rVV10": {"on_each_member's_sign": {"agree": 1, "disagree": 0, "too_close_to_tell": 1}, "on_each_pair's_order": {"agree": 1, "disagree": 0}, "mean_difference": 0.445, "mean_absolute_difference_as_percent_of_the_mean_size": 57.1, "mean_absolute_difference_in_changes_between_members_as_percent_of_their_mean_size": 4.5}, "rev-vdW-DF2 against r²SCAN+rVV10": {"on_each_member's_sign": {"agree": 2, "disagree": 0}, "on_each_pair's_order": {"agree": 1, "disagree": 0}, "mean_difference": 0.19, "mean_absolute_difference_as_percent_of_the_mean_size": 24.4, "mean_absolute_difference_in_changes_between_members_as_percent_of_their_mean_size": 3.8}, "PBE0-D3(BJ) against r²SCAN+rVV10": {"on_each_member's_sign": {"agree": 2, "disagree": 0}, "on_each_pair's_order": {"agree": 1, "disagree": 0}, "mean_difference": -0.1, "mean_absolute_difference_as_percent_of_the_mean_size": 12.8, "mean_absolute_difference_in_changes_between_members_as_percent_of_their_mean_size": 10.3}}}, {"quantity": "the barrier at the bond with the lowest top, in eV", "methods_and_checks": ["Plane-wave PAW DFT in VASP 6.6.1, at Γ, in periodic amorphous cells with no surface, which a learned potential quenched or annealed and DFT relaxed. The learned potential PET-MAD searched the bonds, and r²SCAN+rVV10 repeated a few. The other methods are single points at its structures. A molecule H–Y splits across a bond M–X, to give M–Y and X–H. It reacts, with no second one to help it, and energies have no zero-point term. A top is a path's highest saddle, and its barrier counts from the lowest minimum found before it, inside the film. A lowest value is among the few bonds that DFT repeated, and a typical one is a mean over about three near the potential's median. Energies over the free gas include the strain of making room in a cell of fixed volume, which a surface would spare, and which can outweigh the bonds' own energies in a dense film or for a large molecule. At a metal, Y usually ends among several cations, of which M is only one and needn't be the nearest, so a film's different bonds can give much the same products. In a silicate X may have no second Si, so that the reaction there cuts no bridge between two Si. These reactions missed our thin check against measurements: the lowest energies of reaction were about 1.1 eV (530%) too low, the measured ones lay between our lowest and typical ones, and one of three orders was wrong. In small molecules all four functionals put such tops about 0.2 eV (15%) under CCSD(T)'s, so their agreement doesn't bound the error. A typical value is also unsure by about 0.2 eV (11 to 27%), from the choice of bonds. In films with a metal, a harder search moved values by up to 0.4 eV (about half their size), and a large molecule's typical ones by far more."], "members": [{"member": "amorphous HfO₂", "note": "Of the 5 bonds studied, the molecule falls apart with no barrier once it's put there at 2. M and X stay bonded. The path's own end is only 0.09 eV under its top, so the way on to the products' lowest form may pass higher.", "r²SCAN+rVV10": 0.88, "r²SCAN": 0.87, "rev-vdW-DF2": 0.9, "PBE0-D3(BJ)": 0.87}, {"member": "amorphous HfSiO₄", "note": "M and X stay bonded. The path's own end is only 0.15 eV under its top, so the way on to the products' lowest form may pass higher.", "r²SCAN+rVV10": 0.72, "r²SCAN": 0.72, "rev-vdW-DF2": 0.72, "PBE0-D3(BJ)": 0.74}], "agreement": {"margin": 0.1, "all methods": {"on_each_member's_sign": {"agree": 2, "disagree": 0}, "on_each_pair's_order": {"agree": 1, "disagree": 0}}, "r²SCAN against r²SCAN+rVV10": {"on_each_member's_sign": {"agree": 2, "disagree": 0}, "on_each_pair's_order": {"agree": 1, "disagree": 0}, "mean_difference": -0.005, "mean_absolute_difference_as_percent_of_the_mean_size": 0.6, "mean_absolute_difference_in_changes_between_members_as_percent_of_their_mean_size": 6.3}, "rev-vdW-DF2 against r²SCAN+rVV10": {"on_each_member's_sign": {"agree": 2, "disagree": 0}, "on_each_pair's_order": {"agree": 1, "disagree": 0}, "mean_difference": 0.01, "mean_absolute_difference_as_percent_of_the_mean_size": 1.3, "mean_absolute_difference_in_changes_between_members_as_percent_of_their_mean_size": 12.5}, "PBE0-D3(BJ) against r²SCAN+rVV10": {"on_each_member's_sign": {"agree": 2, "disagree": 0}, "on_each_pair's_order": {"agree": 1, "disagree": 0}, "mean_difference": 0.005, "mean_absolute_difference_as_percent_of_the_mean_size": 1.9, "mean_absolute_difference_in_changes_between_members_as_percent_of_their_mean_size": 18.8}}}, {"quantity": "the lowest energy of reaction, in eV", "methods_and_checks": ["Plane-wave PAW DFT in VASP 6.6.1, at Γ, in periodic amorphous cells with no surface, which a learned potential quenched or annealed and DFT relaxed. The learned potential PET-MAD searched the bonds, and r²SCAN+rVV10 repeated a few. The other methods are single points at its structures. A molecule H–Y splits across a bond M–X, to give M–Y and X–H. It reacts, with no second one to help it, and energies have no zero-point term. A top is a path's highest saddle, and its barrier counts from the lowest minimum found before it, inside the film. A lowest value is among the few bonds that DFT repeated, and a typical one is a mean over about three near the potential's median. Energies over the free gas include the strain of making room in a cell of fixed volume, which a surface would spare, and which can outweigh the bonds' own energies in a dense film or for a large molecule. At a metal, Y usually ends among several cations, of which M is only one and needn't be the nearest, so a film's different bonds can give much the same products. In a silicate X may have no second Si, so that the reaction there cuts no bridge between two Si. These reactions missed our thin check against measurements: the lowest energies of reaction were about 1.1 eV (530%) too low, the measured ones lay between our lowest and typical ones, and one of three orders was wrong. In small molecules all four functionals put such tops about 0.2 eV (15%) under CCSD(T)'s, so their agreement doesn't bound the error. A typical value is also unsure by about 0.2 eV (11 to 27%), from the choice of bonds. In films with a metal, a harder search moved values by up to 0.4 eV (about half their size), and a large molecule's typical ones by far more."], "members": [{"member": "amorphous HfO₂", "note": "M and X stay bonded.", "r²SCAN+rVV10": 0.03, "r²SCAN": 0.53, "rev-vdW-DF2": 0.22, "PBE0-D3(BJ)": -0.13}, {"member": "amorphous HfSiO₄", "note": "M and X stay bonded.", "r²SCAN+rVV10": -1.15, "r²SCAN": -0.73, "rev-vdW-DF2": -0.87, "PBE0-D3(BJ)": -1.23}], "agreement": {"margin": 0.1, "all methods": {"on_each_member's_sign": {"agree": 1, "disagree": 1}, "on_each_pair's_order": {"agree": 1, "disagree": 0}}, "r²SCAN against r²SCAN+rVV10": {"on_each_member's_sign": {"agree": 1, "disagree": 0, "too_close_to_tell": 1}, "on_each_pair's_order": {"agree": 1, "disagree": 0}, "mean_difference": 0.46, "mean_absolute_difference_as_percent_of_the_mean_size": 78.0, "mean_absolute_difference_in_changes_between_members_as_percent_of_their_mean_size": 6.8}, "rev-vdW-DF2 against r²SCAN+rVV10": {"on_each_member's_sign": {"agree": 1, "disagree": 0, "too_close_to_tell": 1}, "on_each_pair's_order": {"agree": 1, "disagree": 0}, "mean_difference": 0.235, "mean_absolute_difference_as_percent_of_the_mean_size": 39.8, "mean_absolute_difference_in_changes_between_members_as_percent_of_their_mean_size": 7.6}, "PBE0-D3(BJ) against r²SCAN+rVV10": {"on_each_member's_sign": {"agree": 1, "disagree": 0, "too_close_to_tell": 1}, "on_each_pair's_order": {"agree": 1, "disagree": 0}, "mean_difference": -0.12, "mean_absolute_difference_as_percent_of_the_mean_size": 20.3, "mean_absolute_difference_in_changes_between_members_as_percent_of_their_mean_size": 6.8}}}, {"quantity": "a typical energy of reaction, in eV", "methods_and_checks": ["Plane-wave PAW DFT in VASP 6.6.1, at Γ, in periodic amorphous cells with no surface, which a learned potential quenched or annealed and DFT relaxed. The learned potential PET-MAD searched the bonds, and r²SCAN+rVV10 repeated a few. The other methods are single points at its structures. A molecule H–Y splits across a bond M–X, to give M–Y and X–H. It reacts, with no second one to help it, and energies have no zero-point term. A top is a path's highest saddle, and its barrier counts from the lowest minimum found before it, inside the film. A lowest value is among the few bonds that DFT repeated, and a typical one is a mean over about three near the potential's median. Energies over the free gas include the strain of making room in a cell of fixed volume, which a surface would spare, and which can outweigh the bonds' own energies in a dense film or for a large molecule. At a metal, Y usually ends among several cations, of which M is only one and needn't be the nearest, so a film's different bonds can give much the same products. In a silicate X may have no second Si, so that the reaction there cuts no bridge between two Si. These reactions missed our thin check against measurements: the lowest energies of reaction were about 1.1 eV (530%) too low, the measured ones lay between our lowest and typical ones, and one of three orders was wrong. In small molecules all four functionals put such tops about 0.2 eV (15%) under CCSD(T)'s, so their agreement doesn't bound the error. A typical value is also unsure by about 0.2 eV (11 to 27%), from the choice of bonds. In films with a metal, a harder search moved values by up to 0.4 eV (about half their size), and a large molecule's typical ones by far more."], "members": [{"member": "amorphous HfO₂", "note": "It's over 3 bonds. The potential found a path of this reaction's own at only 9 of 24 random bonds. M and X stay bonded at 2 of them. A doubt at one of them: With the gas taken from the path's start, the film relaxes to a form 1.90 eV over its first, so energies over the bare film may be too high by as much. A doubt at one of them: With the gas taken from the path's start, the film relaxes to a form 0.27 eV over its first, so energies over the bare film may be too high by as much.", "r²SCAN+rVV10": 2.97, "r²SCAN": 3.46, "rev-vdW-DF2": 3.11, "PBE0-D3(BJ)": 2.66}, {"member": "amorphous HfSiO₄", "note": "It's over 3 bonds. The potential found a path of this reaction's own at only 12 of 24 random bonds. M and X stay bonded at 3 of them. A doubt at one of them: With the gas taken from the path's start, the film relaxes to a form 0.23 eV over its first, so energies over the bare film may be too high by as much, and the barrier off by as much.", "r²SCAN+rVV10": 0.78, "r²SCAN": 1.21, "rev-vdW-DF2": 0.93, "PBE0-D3(BJ)": 0.64}], "agreement": {"margin": 0.1, "all methods": {"on_each_member's_sign": {"agree": 2, "disagree": 0}, "on_each_pair's_order": {"agree": 1, "disagree": 0}}, "r²SCAN against r²SCAN+rVV10": {"on_each_member's_sign": {"agree": 2, "disagree": 0}, "on_each_pair's_order": {"agree": 1, "disagree": 0}, "mean_difference": 0.46, "mean_absolute_difference_as_percent_of_the_mean_size": 24.5, "mean_absolute_difference_in_changes_between_members_as_percent_of_their_mean_size": 2.7}, "rev-vdW-DF2 against r²SCAN+rVV10": {"on_each_member's_sign": {"agree": 2, "disagree": 0}, "on_each_pair's_order": {"agree": 1, "disagree": 0}, "mean_difference": 0.145, "mean_absolute_difference_as_percent_of_the_mean_size": 7.7, "mean_absolute_difference_in_changes_between_members_as_percent_of_their_mean_size": 0.5}, "PBE0-D3(BJ) against r²SCAN+rVV10": {"on_each_member's_sign": {"agree": 2, "disagree": 0}, "on_each_pair's_order": {"agree": 1, "disagree": 0}, "mean_difference": -0.225, "mean_absolute_difference_as_percent_of_the_mean_size": 12.0, "mean_absolute_difference_in_changes_between_members_as_percent_of_their_mean_size": 7.8}}}]}